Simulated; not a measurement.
{"formula": "Zr3Ta2Ge3", "space_group": "P6_3/mcm", "property": "Bader charges", "method": {"name": "r²SCAN, with Bader's analysis of the density", "program": "our DFT code", "known_error": "In our tests on over 100 crystals, our DFT code's and VASP's mean charges of an element differed by 0.01 e in the median, and by about 0.3 e at most, in perchlorates, where our DFT code's match a calculation with all the electrons."}, "notes": ["A Bader charge is not an oxidation state: in a salt it's usually smaller, and in an alloy it also counts how the atoms share the space.", "Our own script averages the atoms' charges, and gives any maximum of the density on a bond between two like atoms of a non-metal or metalloid to those atoms.", "Electrons between the atoms, as in an electride, count as an atom's unless the density has a maximum there.", "The values leave out spin–orbit coupling."], "structure": {"cell": {"a": 7.924, "c": 5.437}, "sites": [["Zr", "6g", 0.2568, 0, 0.25], ["Ta", "4d", "1/3", "2/3", 0], ["Ge", "6g", 0.6089, 0, 0.25]], "relaxed_in": "r²SCAN", "starting_structure": "a calculated one from the Alexandria database"}, "values": {"mean_charges_e": {"Zr": 1.23, "Ta": 0.57, "Ge": -1.61}, "mean_basin_volumes_Å3": {"Zr": 16.7, "Ta": 16.5, "Ge": 21.5}}, "ground_state": {"method": "r²SCAN", "program": "our DFT code", "energy_above_hull_meV_per_atom": 33, "magnetic_order": "none"}, "run_times": {"this_property": ["Our DFT code, r²SCAN single point with Bader charges (16 atoms, 441 k-points): 55 s on 4 vCPUs (AMD EPYC)."]}}